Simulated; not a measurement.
{"material": "amorphous Si₆₄Al₃₁Mg₅ oxide", "family": "silicate glasses and oxynitrides", "design": {"base": "Si", "second": "Al", "second_percent": 31, "third": "Mg", "third_percent": 5, "fourth": null, "fourth_percent": 0, "nitrogen": 0}, "nominal_atomic_percent": {"Al": 11.09, "Mg": 1.79, "O": 64.22, "Si": 22.9}, "method": "The learned potential PET-MAD-S 1.6 cooled 6 melts of about 100 atoms (starting temperature 4100 to 4400 K) at 91 to 96 K/ps, with its pressure corrected to DFT's, to 45% of their starting temperature, and then to 300 K in a few ps. r²SCAN+rVV10 then relaxed each glass's atoms and volume at 0 K. Springs kept the hot anions from pairing. So fast a quench leaves more disorder than a real glass has, and the composition may really crystallise or unmix. VASP then calculated the cells in r²SCAN+rVV10 at one k-point, without spin. A cell counts as relaxed if no force is over 0.15 eV/Å. A learned potential proposes how the ions follow a strain or a field, and directions in which it slides are pinned. That can leave one cell's modulus a fifth too high. The moduli are Voigt's averages, an upper bound. Neighbours are counted within 1.32 times the cation's usual distance to its three nearest anions, and their means are over the cations. The mean bond length averages each kind of bond's median. The formation energy is from the elements' crystals and molecules, whose runs had their own cutoff and k-meshes, with no correction. The electrons' responses are plain r²SCAN's. The spectrum is of independent electrons on a finer mesh, with the empty bands raised by HSE06's shift. Tauc's line is fitted where α is 30,000 to 200,000 per cm, and no gap is given where it ends well below the cells' lowest transitions. The index is at 633 nm, from ε∞ in a finite field, with that spectrum's dispersion.", "check_against_measurements": {"summary": "Against measurements on dense films and bulk glasses of oxides and oxynitrides, this method's mean error, and its root-mean-square error in a change, were: density 1% low and 5% (45 cases); Young's modulus 18% low and 21% (29 cases); index 1% high and 3% (34 cases); dielectric constant κ 3% low and 37% (76 cases); Tauc gap 13% low and 23% (31 cases, and 1 with no value). Over amorphous materials of all sorts, they were 1% high and 2% for 50 bond lengths, and 1% high and 13% for 53 coordination numbers. No formation energy or thermal conductivity was compared.", "properties": {"density": {"bar": "met", "least_change_taken_as_resolved": "12%"}, "Young's modulus": {"bar": "missed, with an error in a change of 21% (23% among films), against a bar of 11% and 64% for predicting no change", "least_change_taken_as_resolved": "26%"}, "refractive index": {"bar": "missed, with an error in a change of 4.1% among films, against a bar of 3.5% and 19% for predicting no change", "least_change_taken_as_resolved": "7%"}, "dielectric constant κ": {"bar": "missed, with an error in a change of 37% (45% among films), against a bar of 15% and 90% for predicting no change", "least_change_taken_as_resolved": "57%"}, "Tauc gap": {"bar": "missed, with an error in a change of 23%, against a bar of 9% and 39% for predicting no change", "least_change_taken_as_resolved": "26%"}, "mean bond length": {"bar": "missed, with an error in a change of 2.7% among films, against a bar of 2% and 22% for predicting no change", "least_change_taken_as_resolved": "4%"}, "mean coordination number": {"bar": "missed, with an error in a change of 13% (15% among films), against a bar of 10% and 69% for predicting no change", "least_change_taken_as_resolved": "17%"}}}, "density_g_per_cm3": {"mean": 2.47, "standard_error": 0.033, "cells": 6}, "youngs_modulus_gpa": {"mean": 80.656, "standard_error": 4.673, "cells": 6}, "refractive_index": {"mean": 1.524, "standard_error": 0.007, "cells": 4}, "static_dielectric_constant": {"mean": 4.977, "standard_error": 0.132, "cells": 4}, "tauc_gap_ev": {"mean": 6.45, "standard_error": 0.051, "cells": 4}, "mean_coordination": {"mean": 4.112, "standard_error": 0.031, "cells": 6}, "mean_bond_length_angstrom": {"mean": 1.698, "standard_error": 0.005, "cells": 6}, "formation_energy_ev_per_atom": {"mean": -2.993, "standard_error": 0.005, "cells": 6}, "reuss_lower_bound_on_youngs_modulus_gpa": 74.942, "neighbours": {"Al": {"O": {"number": 4.152, "median_distance_angstrom": 1.772}}, "Mg": {"O": {"number": 4.909, "median_distance_angstrom": 2.097}}, "O": {"Al": {"number": 0.71, "median_distance_angstrom": 1.772}, "Mg": {"number": 0.14, "median_distance_angstrom": 2.097}, "Si": {"number": 1.44, "median_distance_angstrom": 1.622}}, "Si": {"O": {"number": 4.029, "median_distance_angstrom": 1.622}}}, "spectrum": {"note": "Near and below the gap it includes the defect states that so fast a quench leaves.", "photon_energy_ev": [5.4, 5.9, 6.4, 6.9, 7.4, 7.9, 8.4, 8.9, 9.4], "epsilon_2": [0.001, 0.012, 0.022, 0.054, 0.129, 0.233, 0.413, 0.601, 0.742]}, "notes_on_the_results": {"remarks": ["HSE06's highest filled and lowest empty levels at Γ, which may be a defect's, lie 5.46, 5.40, 5.61, 6.15 eV apart in the cells. It puts the six levels on each side of the gap 1.15 eV further apart, on average, than r²SCAN does.", "Tauc's line is fitted to the cells' mean r²SCAN spectrum of independent electrons, raised by that much, where α is 30,000 to 200,000 cm⁻¹. α first reaches 10,000 cm⁻¹ at 6.85 eV and 100,000 cm⁻¹ at 8.45 eV.", "The cells' own indices are 1.546, 1.516, 1.516, 1.517, and those cells' mean density is 2.457 g/cm³."]}, "run_times": ["melt and quench on the learned potential PET-MAD-S 1.6 (with VASP's single points, to correct its pressure), 6 runs (98 to 103 atoms): 5,614 to 14,875 s each on 4 vCPUs (AMD EPYC).", "r²SCAN+rVV10 relaxation in VASP, 6 runs (98 to 103 atoms): 253 to 376 s each on 16 vCPUs (AMD EPYC, Intel Xeon).", "r²SCAN response to a field in VASP, 4 runs (98 to 103 atoms): 620 to 1,211 s each on 16 vCPUs (AMD EPYC, Intel Xeon).", "r²SCAN response to a field in VASP (again, by damped steps, as the Born charges had missed their sum rule), 4 runs (98 to 103 atoms): 965 to 1,808 s each on 16 vCPUs (AMD EPYC, Intel Xeon).", "r²SCAN+rVV10 force constants in VASP, 4 runs (98 to 103 atoms): 396 to 590 s each on 16 vCPUs (AMD EPYC, Intel Xeon).", "r²SCAN+rVV10 elastic constants in VASP, 6 runs (98 to 103 atoms): 452 to 1,041 s each on 16 vCPUs (AMD EPYC, Intel Xeon).", "HSE06 levels in VASP, 4 runs (98 to 103 atoms): 117 to 146 s each on 16 vCPUs (AMD EPYC).", "r²SCAN optical spectrum in VASP, 4 runs (98 to 103 atoms): 517 to 740 s each on 16 vCPUs (AMD EPYC)."]}